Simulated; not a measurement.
{"property": "how strain changes a point defect's energies", "host": "C54 TiSi2", "formula": "TiSi2", "defect": "Nb on a site of Ti", "symbol": "Nb_Ti", "method": "Plane-wave PAW DFT, in a supercell of 96 sites with 4×4×4 k-points, Methfessel–Paxton smearing of 0.2 eV and the defect's own symmetry, at 0 K and without vibrations, dispersion or spin–orbit coupling. It started on that site and was rattled and relaxed, and no other site was searched. PBEsol relaxed the atoms to 0.005 eV/Å without strain, and to 0.01 at each strain of the series. r²SCAN and RPBE each moved the atoms again, without strain. Each method has its own lattice and elastic constants, and its cutoff's middle is 390 eV in PBEsol, 450 eV in r²SCAN and 390 eV in RPBE. Each relaxed cell was searched for lower electronic states of that symmetry. A strained one starts from the unstrained structure and magnetic order, so another form may come lower under strain. Dipoles come from the stress less the perfect supercell's, averaged over the defect's own symmetry.", "known_error": "On about 4×4×4 k-points the main method (PBEsol, or RPBE in Fe, Co and Ni) missed 63 measured volumes of solutes and vacancies in elemental metals by just over 25% of their mean size on average, with every clear sign right, which narrowly fails a mark that was set beforehand. It was worst in iron and for both vacancies that were checked, whose contractions came out about twice the measured ones. No compound was checked. The series' departures from straight lines depend on the k-mesh, and are unsure.", "definitions": "Strain and stress are positive in tension. The conventional cell's a lies along x and its b in the plane of x and y, and tensors are listed as xx, yy, zz, yz, xz and xy. The elastic dipole is minus the formation energy's slope in the strain, with the atoms' chemical potentials fixed. The relaxation volume is that energy's slope in the pressure, where 1 Å³ is 6.24 meV/GPa. It's the crystal's change of volume at a fixed number of sites. An atom's listed neighbours are only its nearest, and may leave out bonds that are over about a tenth longer. Under biaxial strain the crystal is a film on the named plane with a free face, and under uniaxial stress a bar along the named direction with free sides, both by linear elasticity.", "notes": ["In this host the slopes under biaxial strain or uniaxial stress may depend on the k-mesh. In three of eight repeats on a finer k-mesh in non-cubic metals, a single defect's slope under biaxial strain or uniaxial stress moved by 12 to 17%, while its volume held."], "host_crystal": {"space_group": "Fddd", "a_b_c_Å": {"PBEsol": [4.761, 8.179, 8.499], "r²SCAN": [4.779, 8.228, 8.52], "RPBE": [4.836, 8.321, 8.611]}, "volume_per_atom_Å3": {"PBEsol": 13.79, "r²SCAN": 13.96, "RPBE": 14.44}, "bulk_modulus_GPa": {"PBEsol": 151, "r²SCAN": 147, "RPBE": 133}, "elastic_constants_in_PBEsol_GPa": {"C11": 336, "C12": 31, "C13": 87, "C22": 338, "C23": 27, "C33": 428, "C44": 76, "C55": 111, "C66": 124}}, "structure_in_PBEsol": {"point_group_within_0.04_Å": "222", "in_words": "One Nb has 4 Si at 2.57 Å and 6 Si at 2.75 to 2.77 Å, and lies on a site of Ti, which in the perfect crystal has 10 neighbours at a mean 2.66 Å.", "nearest_atoms_Å": ["Nb 0.00 0.00 0.00", "Si -1.21 0.73 -2.15", "Si 1.21 0.73 2.15", "Si -1.21 -0.73 2.15", "Si 1.21 -0.73 -2.15", "Si -2.40 -1.35 0.00", "Si -2.40 1.35 0.00", "Si 2.40 -1.35 0.00", "Si 2.40 1.35 0.00", "Si 0.00 -2.77 0.00", "Si 0.00 2.77 0.00"]}, "Bader_charges_and_volumes_in_PBEsol": "Nb +0.67 e and 14.2 Å³; the perfect host's Si -0.54 e and 15.6 Å³; the perfect host's Ti +1.08 e and 10.2 Å³", "elastic_dipole_eV": {"PBEsol": [2.0, 1.3, 1.5, 0.0, 0.0, 0.0], "r²SCAN": [2.1, 1.4, 1.4, 0.0, 0.0, 0.0], "RPBE": [1.6, 1.0, 1.0, 0.0, 0.0, 0.0]}, "relaxation_volume_Å3": {"PBEsol": 1.7, "r²SCAN": 1.8, "RPBE": 1.4}, "slopes_of_the_formation_energy": {"meV_per_%_of_biaxial_strain": {"(0 0 1)": {"PBEsol": -29, "r²SCAN": -31, "RPBE": -23}}, "meV_per_%_of_strain_under_uniaxial_stress": {"[1 0 0]": {"PBEsol": -16, "r²SCAN": -17, "RPBE": -13}}}, "agreement_of_the_methods": "Each of the defect's volumes and slopes has 3 methods. Of the 3 that aren't close to zero, they agree on every sign, and their range is a median 26% of the largest size.", "series_in_PBEsol": {"hydrostatic_pressure": {"volume_change_%": [-1.5, 0.0, 1.5], "pressure_GPa": [2.35, 0.0, -2.19], "defect": {"change_in_formation_energy_meV": [26, 0, -23], "mean_distance_from_Nb_to_its_10_nearest_Si_Å": [2.67, 2.682, 2.695]}}, "biaxial_strain_on_(0 0 1)": {"strain_%": [-2.0, -1.0, 0.0, 1.0, 2.0], "stress_GPa": [-7.89, -3.73, 0.0, 3.33, 6.28], "volume_change_per_unit_strain": 1.73, "defect": {"change_in_formation_energy_meV": [67, 31, 0, -27, -49], "mean_distance_from_Nb_to_its_10_nearest_Si_Å": [2.649, 2.666, 2.682, 2.699, 2.715]}}, "uniaxial_stress_along_[1 0 0]": {"strain_%": [-1.0, 0.0, 1.0], "stress_GPa": [-3.27, 0.0, 3.06], "volume_change_per_unit_strain": 0.73, "defect": {"change_in_formation_energy_meV": [17, 0, -15], "mean_distance_from_Nb_to_its_10_nearest_Si_Å": [2.674, 2.682, 2.691]}}}, "run_times": ["PBEsol relaxation, in the DFT code (96 atoms): 16 s on 32 vCPUs (Intel Xeon).", "PBEsol relaxation and search for lower states of the perfect supercell, in the DFT code (96 atoms): 91 s on 32 vCPUs (AMD EPYC).", "PBEsol relaxation and search for lower states, in the DFT code (96 atoms): 359 s on 32 vCPUs (Intel Xeon).", "PBEsol relaxations and searches for lower states under strain of the perfect supercell, in the DFT code, 3 runs (96 atoms): 197 to 378 s each on 32 vCPUs (AMD EPYC).", "PBEsol relaxations and searches for lower states under strain, in the DFT code, 3 runs (96 atoms): 468 to 668 s each on 32 vCPUs (AMD EPYC, Intel Xeon).", "r²SCAN relaxation and search for lower states of the perfect supercell, in the DFT code (96 atoms): 160 s on 32 vCPUs (AMD EPYC).", "r²SCAN relaxation and search for lower states, in the DFT code (96 atoms): 315 s on 32 vCPUs (AMD EPYC).", "RPBE relaxation and search for lower states of the perfect supercell, in the DFT code (96 atoms): 89 s on 32 vCPUs (AMD EPYC).", "RPBE relaxation and search for lower states, in the DFT code (96 atoms): 262 s on 32 vCPUs (Intel Xeon)."]}